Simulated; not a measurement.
{"formula": "ReSi", "space_group": "P2_13", "property": "relaxed structure and ground state", "method": {"name": "r²SCAN+rVV10", "program": "dft", "spin_orbit_shift_from": {"band gap": "r²SCAN+rVV10+SOC", "formation energy": "r²SCAN+rVV10+SOC"}, "in_general": "The crystal is relaxed with density functional theory in a plane-wave PAW code, using r²SCAN+rVV10, with spin. That is r²SCAN, a meta-GGA functional, with the nonlocal rVV10 term for dispersion forces. DFT starts from a learned potential's guess (PET-MAD or PET-OMat) where that lies near the starting structure, and from the starting structure too where the guess goes far. A few collinear magnetic orders are tried wherever a moment survives, and the relaxation keeps the starting symmetry unless such an order lowers it. All this is at 0 K, for perfectly ordered crystals, without zero-point energy, spin–orbit coupling or a Hubbard U."}, "structure": {"cell": {"a": 4.759}, "sites": [["Re", "4a", 0.1153, 0.1153, 0.1153], ["Si", "4a", 0.4054, 0.4054, 0.4054]], "relaxed_in": "r²SCAN+rVV10", "starting_structure": "a measured one from the Crystallography Open Database", "before_relaxation": {"space_group": "P2_13", "cell": {"a": 4.775}, "sites": [["Re", "4a", 0.11, 0.11, 0.11], ["Si", "4a", 0.41, 0.41, 0.41]]}}, "values": {"volume_Å3_per_atom": 13.48, "density_g_per_cm3": 13.2, "formation_energy_eV_per_atom": -0.299, "cohesive_energy_eV_per_atom": 6.71, "band_gap_eV": 0.0, "formation_energy_with_spin_orbit_eV_per_atom": -0.261, "band_gap_with_spin_orbit_eV": 0.0, "magnetic_order": "none"}, "measured": ["Measured at an unlisted temperature: a = 4.775 Å (McNees and Searcy, Journal of the American Chemical Society 77, 5290, 1955; COD 4124670). The relaxed volume is 1.0% smaller. In the measured cell, the relaxed fractional coordinates put every atom within 0.05 Å of its measured place."], "notes_on_the_results": {"notes": ["Relaxed ReSi: space group P2_13, 8 atoms in the primitive cell, 13.48 Å³ per atom, 13.20 g/cm³", "Neighbours: Re has 7 Si (1 at 2.39, 3 at 2.49 and 3 at 2.67 Å) and 6 Re at 2.92 Å. Si has 7 Re (1 at 2.39, 3 at 2.49 and 3 at 2.67 Å). The shortest Si–Si distance is 2.94 Å.", "Formation energy: −0.299 eV per atom, from hcp Re (space group P6_3/mmc) and Si (space group Fd-3m).", "Magnetism: no moments. No lower state came from starting with parallel or opposed spins.", "Band gap (r²SCAN+rVV10): none, so it is a metal. The density of states at the Fermi level, averaged over about 0.1 eV, is 0.61 per eV per atom.", "In r²SCAN+rVV10 it is a metal with spin–orbit coupling and without it. The coupling raises the density of states at the Fermi level by 0.07 per eV per atom, to 0.68.", "In r²SCAN+rVV10 the coupling raises the formation energy by 0.038 eV per atom, to −0.261."]}, "run_times": {"this_calculation": ["r²SCAN+rVV10 single point, 6 runs (8 atoms): from 5 s (432 k-points, light settings) to 9 s (432 k-points, spin-polarised, light settings) on 4 vCPUs (AMD EPYC), summing to 42 s.", "r²SCAN+rVV10 single point, 5 runs (spin-polarised, light settings): from 7 s (8 atoms, 432 k-points) to 34 s (16 atoms, 216 k-points) on 16 vCPUs, summing to 71 s.", "r²SCAN+rVV10 relaxation (8 atoms, 432 k-points, 4 steps): 8 s on 16 vCPUs (AMD EPYC).", "r²SCAN+rVV10 single point with band energies (8 atoms, 432 k-points, bands at 121 k-points): 10 s on 4 vCPUs (AMD EPYC).", "r²SCAN+rVV10 single point with density of states (8 atoms, 250 k-points, 2,000-point k-mesh for the density of states): 10 s on 4 vCPUs (AMD EPYC).", "r²SCAN+rVV10+SOC single point with density of states (8 atoms, 250 k-points, 2,000-point k-mesh for the density of states): 9 s on 16 vCPUs (AMD EPYC).", "Together these used 28 vCPU-minutes."]}}